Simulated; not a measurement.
{"formula": "NaPd2Ge2", "space_group": "I4/mmm", "property": "relaxed structure and formation energy", "method": {"name": "r²SCAN", "program": "dft", "known_error": "On alloys and other crystals with few anions or none in our tests, it missed measured formation enthalpies by 0.05 eV per atom and volumes by 1.5% on average. Its competing phases and elements may have used any of our builds. Put on one zero, their energies agreed within 0.13 meV per atom in nine of ten, but about one magnetic run in fifty ended in another state."}, "notes": ["A learned potential took the relaxation's first steps, and DFT finished it. No distortion of lower symmetry was looked for, except any that an order of spins or orbitals brings, so the crystal may be unstable against one.", "The hull is built from a list of measured and predicted phases of these elements, in the same method. Most of those were relaxed by a learned potential and then loosely by DFT, which in a few left the potential's cell as it was.", "In our tests the cohesive energies of 22 transition metals missed by 0.4 eV per atom on average, and a compound carries its elements' errors in proportion.", "The states at the Fermi level are averaged over about 0.1 eV.", "The formation energy is relative to bcc Na, fcc Pd (ferromagnetic in r²SCAN, unlike the real metal; the moments lower that metal by about 10 meV per Pd atom) and diamond Ge.", "Our list of phases has no other structure of this formula, so none was compared."], "values": {"formation_energy_eV_per_atom": -0.428, "energy_above_hull_meV_per_atom": 4, "cohesive_energy_eV_per_atom": 3.83, "band_gap_eV": 0.0, "states_at_fermi_level_per_eV_per_atom": 0.37, "unenhanced_sommerfeld_coefficient_mJ_per_K2_per_mol_of_atoms": 0.87, "density_g_per_cm3": 6.85, "volume_Å3_per_atom": 18.47, "magnetic_order": "none", "dimensions_of_bonding": 3, "is_polar": false, "nearest_neighbours_Å": {"Pd–Ge": 2.49, "Na–Ge": 3.27}, "neighbours": {"Na": "8 Ge at 3.27 Å and 8 Pd at 3.31 Å [2 more Ge at 3.80 Å]", "Pd": "4 Ge at 2.49 Å, 4 Pd at 3.02 Å and 4 Na at 3.31 Å", "Ge": "4 Pd at 2.49 Å, 1 Ge at 2.50 Å and 4 Na at 3.27 Å [1 more Na at 3.80 Å]"}, "lowest_mixture_of_other_formulas": [{"formula": "NaPd3Ge2", "space_group": "Imm2", "share_of_atoms": 0.8, "formation_energy_eV_per_atom": -0.504, "structure_is_by_analogy": true}, {"formula": "NaGe", "space_group": "P2_1/c", "share_of_atoms": 0.133, "formation_energy_eV_per_atom": -0.212, "structure_is_from": "the Materials Project"}, {"formula": "Ge", "share_of_atoms": 0.067}], "energy_above_that_mixture_meV_per_atom": 4}, "structure": {"cell": {"a": 4.278, "c": 10.092}, "sites": [["Na", "2a", 0, 0, 0], ["Pd", "4d", 0, 0.5, 0.25], ["Ge", "4e", 0, 0, 0.3763]], "relaxed_in": "r²SCAN", "before_relaxation": {"source": "a calculated one from the Alexandria database", "space_group": "I4/mmm", "cell": {"a": 4.358, "c": 10.088}, "sites": [["Na", "2a", 0, 0, 0], ["Pd", "4d", 0, 0.5, 0.25], ["Ge", "4e", 0, 0, 0.374]]}}, "notes_on_the_results": {"notes": ["The relaxed crystal is itself among the listed phases, one from OQMD.", "No lower state came from starting with parallel spins."]}, "run_times": {"relaxation_and_ground_state": ["The learned potential PET-MAD, first guess at the structure, which DFT may not use (5 atoms): 12 s on 4 vCPUs (AMD EPYC).", "r²SCAN single point, 5 runs (5 atoms): from 3 s (400 k-points, light settings) to 5 s (972 k-points) on 4 vCPUs (AMD EPYC), summing to 20 s.", "r²SCAN relaxation, 2 runs (5 atoms): 4 s (400 k-points, 5 steps) and 9 s (972 k-points, 6 steps) on 4 vCPUs (AMD EPYC).", "r²SCAN single point with band energies (5 atoms, 512 k-points, bands at 199 k-points): 9 s on 4 vCPUs (AMD EPYC).", "Together these used 3.6 vCPU-minutes."]}}